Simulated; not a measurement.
{"formula": "Na3VO2(HIO6)·5H2O", "space_group": "P-1", "property": "Bader charges", "method": {"name": "r²SCAN+rVV10, with Bader's analysis of the density", "program": "our DFT code", "known_error": "In our tests on over 100 crystals, our DFT code's and VASP's mean charges of an element differed by 0.01 e in the median, and by about 0.3 e at most, in perchlorates, where our DFT code's match a calculation with all the electrons."}, "notes": ["Sites are numbered by element in the order of the structure's list, and are given only where an element's atoms differ by 0.05 e or more.", "A Bader charge is not an oxidation state: in a salt it's usually smaller, and in an alloy it also counts how the atoms share the space.", "Our own script averages the atoms' charges, and gives any maximum of the density on a bond between two like atoms of a non-metal or metalloid to those atoms.", "The values leave out spin–orbit coupling.", "The remaining notes are on the crystal's structure and ground state.", "In a chromate or an alkali metal's vanadate, the gap in r²SCAN+rVV10 can be too wide, as four were by 15 to 23% in our tests."], "values": {"mean_charges_e": {"Na": 0.89, "V": 2.27, "H": 0.62, "I": 3.62, "O": -1.19}, "charges_of_unlike_sites_e": {"O1": -1.25, "O2": -1.27, "O3": -1.22, "O4": -1.2, "O5": -1.27, "O6": -0.91, "O7": -1.21, "O8": -1.28, "O9": -1.04, "O10": -1.14, "O11": -1.19, "O12": -1.27, "O13": -1.18}, "mean_basin_volumes_Å3": {"Na": 8.4, "V": 6.8, "H": 1.8, "I": 8.6, "O": 16.7}}, "structure": {"cell": {"a": 6.049, "b": 8.719, "c": 11.277, "alpha": 70.55, "beta": 84.98, "gamma": 82.33}, "sites": [["Na", "2i", 0.0854, 0.2336, 0.423], ["Na", "2i", 0.093, 0.4724, 0.8522], ["Na", "2i", 0.1829, 0.0799, 0.1546], ["V", "2i", 0.4432, 0.8135, 0.4657], ["H", "2i", 0.0714, 0.8188, 0.065], ["H", "2i", 0.0886, 0.4319, 0.6133], ["H", "2i", 0.1598, 0.5775, 0.3621], ["H", "2i", 0.1691, 0.1299, 0.9006], ["H", "2i", 0.1971, 0.1453, 0.6993], ["H", "2i", 0.3164, 0.5997, 0.9871], ["H", "2i", 0.3532, 0.4163, 0.0754], ["H", "2i", 0.3978, 0.8483, 0.0059], ["H", "2i", 0.4084, 0.7541, 0.1493], ["H", "2i", 0.4122, 0.377, 0.6792], ["H", "2i", 0.4916, 0.5217, 0.7118], ["I", "2i", 0.3461, 0.8674, 0.72], ["O", "2i", 0.0397, 0.5273, 0.3427], ["O", "2i", 0.0833, 0.1917, 0.9498], ["O", "2i", 0.1036, 0.7553, 0.7567], ["O", "2i", 0.1656, 0.0427, 0.7679], ["O", "2i", 0.2402, 0.504, 0.0331], ["O", "2i", 0.2411, 0.7137, 0.4576], ["O", "2i", 0.2752, 0.9763, 0.5496], ["O", "2i", 0.3387, 0.8547, 0.0879], ["O", "2i", 0.3194, 0.2846, 0.5771], ["O", "2i", 0.4129, -0.0056, 0.3198], ["O", "2i", 0.467, 0.7721, 0.8742], ["O", "2i", 0.4448, 0.4114, 0.7497], ["O", "2i", 0.4738, 0.274, 0.3559]], "relaxed_in": "r²SCAN+rVV10", "starting_structure": "a calculated one from the Materials Project"}, "ground_state": {"method": "r²SCAN+rVV10", "program": "our DFT code", "energy_above_hull_meV_per_atom": 0, "magnetic_order": "none"}, "run_times": {"this_property": ["Our DFT code, r²SCAN+rVV10 single point with Bader charges (58 atoms, 72 k-points): 43 s on 16 vCPUs (AMD EPYC)."]}}